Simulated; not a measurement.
{"formula": "RhSF", "space_group": "P3m1", "property": "point defect", "of": {"defect": "Cl on F's site"}, "method": {"name": "r²SCAN+rVV10 supercell at one k-point, searched from several starting structures in PBEsol, corrected for its size, and set against HSE06's band edges", "program": "VASP 6.6.1, with our DFT code for the band edges and the permittivity, and pydefect 0.10.1 for the correction"}, "notes": ["Charges from +2 to −2 were calculated, in a supercell of 54 atoms whose images lie 9.8 Å apart. There, at one mean-value k-point, away from Γ, VASP relaxed 15 defect structures with PBEsol, and then, with r²SCAN+rVV10, the best at each charge that the defect held. A relaxation stops, often at its first step in the second functional, once it is predicted to gain under 4 meV more in the first or 8 meV in the second, and that gain is counted. One that runs out of steps may have up to 50 meV left. The size correction (after Kumagai and Oba) uses a static permittivity of 5.0 to 17.5 by axis.", "Cl₂ and F₂ are taken as no richer than at 1000 K and 1 bar, and all else is at 0 K.", "An electron that might trap itself beside it wasn't sought. Only the nearest neighbours are listed, so longer bonds may be left out.", "The remaining notes are on the crystal's structure and ground state.", "In our tests on compounds of Rh, Ir, Pd, Pt or Au with oxygen or a halogen, the gap in r²SCAN+rVV10 was typically 30 to 50% narrower than HSE06's, which may itself be too wide."], "structure": {"cell": {"a": 3.276, "c": 4.817}, "sites": [["Rh", "1a", 0, 0, 0], ["S", "1b", "1/3", "2/3", 0.2467], ["F", "1c", "2/3", "1/3", 0.7524]], "relaxed_in": "r²SCAN+rVV10", "starting_structure": "a guess, made by putting other elements into another crystal's structure, and relaxing or resizing it with learned potentials"}, "values": {"host_band_gap_eV": 2.05, "stable_charges": [0], "transition_levels": [], "formation_energy_with_fermi_level_at_valence_band_top_eV": {"0": 0.39}, "formation_energy_with_fermi_level_in_mid_gap_eV": 0.39, "growth_for_these_energies": {"favours_the_defect": "most", "chemical_potentials_from_elements_at_0_K_eV": {"Cl": -1.2, "F": -2.46}, "in_equilibrium_with": ["solid RhSCl from our own calculations"]}}, "ground_state": {"method": "r²SCAN+rVV10", "program": "our DFT code", "energy_above_hull_meV_per_atom": 0, "magnetic_order": "none"}, "notes_on_the_results": {"notes": ["Aligned by the mean electrostatic potential, HSE06's valence-band top lies 0.64 eV below r²SCAN+rVV10's, and its conduction-band bottom 0.24 eV above r²SCAN+rVV10's, whose gap is 1.17 eV with the supercell's settings. Unless it is said below, a deep level stays put while those edges move, so its depth changes by that edge's shift.", "The defect is neutral at every Fermi level, with no level in the gap.", "At a charge of 0, it has 3 Rh at 2.46 Å and 3 S at 2.97 Å, where F had 3 Rh at 2.24 Å and 3 S at 3.08 Å."], "on_the_method": {"known_error": "This sort of defect wasn't checked systematically, but donors' levels deeper than 0.1 eV were 0.4 eV from measured ones on average, and anion vacancies' 0.6 eV; formation energies were 0.5 eV off for Schottky and Frenkel pairs, nearly all in halides, and a like calculation of neutral oxygen vacancies was 0.8 eV off."}}, "run_times": {"this_property": ["Our DFT code, r²SCAN single point, 2 runs (3 atoms): 3 s (972 k-points) and 4 s (240 k-points) on 4 vCPUs.", "Our DFT code, r²SCAN single point with band energies, 3 runs (3 atoms, 240 k-points): from 3 s (bands at 17 k-points) to 6 s (bands at 193 k-points) on 4 vCPUs (AMD EPYC), summing to 13 s.", "Our DFT code, HSE06 single point with band energies (3 atoms, 384 k-points, bands at 3 k-points): 14 s on 16 vCPUs (Intel Xeon).", "Our DFT code, r²SCAN single point with band energies (3 atoms, 450 k-points, bands at 4 k-points): 7 s on 4 vCPUs (Intel Xeon).", "Our DFT code, r²SCAN DFPT Γ-point phonons, permittivity and Born charges with their ground state (3 atoms, 384 k-points, further k-points of its own for the field's response): 19 s on 4 vCPUs (Intel Xeon).", "pydefect, finite-size charge corrections, 12 runs: 2 to 3 s each on 4 vCPUs, summing to 26 s.", "Its runs, timed or not, include those on the perfect crystal, and any on an element, but not those behind its hull of competing phases."]}}